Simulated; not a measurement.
{"film": "amorphous Ga–Zn oxide (Ga:Zn = 2:1)", "defect": "one added H", "method": "Plane-wave PAW DFT in VASP 6.6.1, with the potentials In_d, Ga_d_GW, Zn, O and H, at 450 eV, in a periodic amorphous cell of about 72 metal atoms, made self-consistent at the one k-point (¼, ¼, ¼). Each run begins with a rough one in PBEsol, which in a charged cell gives a BRMIX warning, as it starts from neutral atoms. Every run is a single point at a structure that r²SCAN relaxed in our DFT code, in a cell that a learned potential had quenched. A defect's structure is a minimum from a search about one site. It needn't be the lowest there, nor its charge the stable one. The cell has one defect for about 100 O, and a uniform background cancels any charge. Its O are matched to the perfect film's by the least movement, which also names any vacant site, and a distance from the defect is from the nearest of that site and its H. r²SCAN and LAK are meta-GGAs, and HSE06 is a screened hybrid. A shift is a core electron's binding energy, as XPS sees it, less its element's mean in the perfect cell. An initial-state shift has no hole, and is that of the depth of r²SCAN's 1s level, for the metals too. A shift with the hole comes from the cost in total energy of taking an electron from one atom's O 1s, In 3d, Ga 2p or Zn 2p shell and out of the cell, while the valence electrons relax, without spin, and the atoms and the other core electrons are held. That cost less the 1s level's depth is set against its mean over eight O, or two atoms of that metal, drawn at random from the perfect cell, and the difference is added to the initial-state shift. A defect's cell is aligned with the perfect one on the levels of the half of the atoms that lie furthest from the defect. The atoms described are any hydroxyl's O, the nearest metal to any H on metal and, where electrons are trapped, the nearby metal or pair of metals whose spheres gain most s electrons in r²SCAN. Beside an H, those must also match the metals that hold the electrons in our DFT code. If that leaves no O or no metal, the most changed one is added, which is that within 4 Å whose 1s level the defect moves most, up or down. In, Ga and Zn count as bonded to O within 2.65, 2.35 and 2.5 Å, and to H within 2.45, 2.2 and 2.25, and H to O within 1.3.", "film's_making": "The film is modelled by 8 cubic, periodic and stoichiometric cells of 168 atoms, with no surface and no hydrogen of their own. A learned potential cooled each from a melt, at 10 K/ps from 1,900 to 700 K, at no pressure. r²SCAN relaxed the cells to zero pressure, though a cube keeps a shear stress of about 1 GPa, and aged them: it put a vacancy (neutral, and +2) or a proton at each O, or a hydride beside each metal atom, relaxed, undid that and relaxed again, and kept any form that was over 0.04 eV lower with no O–O or metal–metal bond. A wider search can still find lower ones. A sputtered or ALD film isn't made so, and its structure may differ.", "known_errors": "An initial-state shift can have the wrong sign beside a defect: in our first 450 or so defects, r²SCAN's hole added 0.4 to 1.0 eV at a hydroxyl, and took 0.3 to 1.0 eV from a metal with trapped electrons, 0.2 ± 0.1 from a hydride's metal and 0.1 ± 0.2 from an O beside a vacancy. Beside a charged defect that was alone, with no free carriers, the shifts would be roughly 0.2 eV higher for each positive charge and lower for each negative one, which can be 100% of them, and that isn't added. The few drawn atoms leave the zero of the shifts with a hole unsure by about 0.04 eV, or 8% of a shift of 0.5 eV. In five defects' cells, a cutoff of 600 eV or four k-points moved r²SCAN's shifts by at most 0.01 eV, or 2% of their mean size. Between gases, such shifts were within about 5% of those of PySCF with all electrons, though each metal had only two or three gases. No larger cell was tried, and no second code has repeated a film.", "lab_check": "Against hydroxyls' measured O 1s shifts in eight crystalline hydroxides and oxyhydroxides, r²SCAN's were 14% (0.16 eV) off on average, mostly too small, which passes our bar of 25%. LAK's and HSE06's were 12% off. In amorphous InGaZnO₄, ZnGa₂O₄ and ZnAl₂O₄, seven separations of O 1s from a metal's line, less the same in that metal's own oxide, were 92% (0.23 eV) off in r²SCAN, which misses that bar, though the sources themselves scatter by 0.1 to 0.3 eV. The shifts of metal–metal bonds in GaSe and InSe had the right sign and were 33% too small, but are too few for a test. No shift at a vacancy or a hydride was checked.", "series": "XPS shifts: added H atoms in amorphous Ga–Zn oxide (Ga:Zn = 2:1)", "cell": {"name": "cell 7, site 136, from a search of the whole cell", "atoms_with_no_defect": "Ga48 Zn24 O96", "side_Å": 12.9, "film's_density_g/cm³": 5.08}, "charge": "−1", "hydrogen_is": "a hydroxyl", "atoms_within_4_Å_of_the_defect_or_described_below,_by_their_numbers_in_this_cell,_xyz_in_Å": "H 168: 0.00 0.00 0.00; O 124: -0.66 0.50 0.58; O 161: 1.10 -0.71 -0.84; Ga 12: 0.38 0.78 2.16; Zn 56: -1.47 1.72 -0.85; Ga 33: -0.09 -2.12 -1.36; Ga 32: 2.35 -0.83 0.50; O 136: -0.62 -2.43 0.43; Zn 66: -1.76 -1.14 1.71; O 72: 2.11 0.60 1.71; Zn 58: 1.28 0.32 -2.59; O 155: -0.72 1.02 -2.78; O 131: -0.25 -0.73 2.97; O 154: -1.75 -1.56 -2.09; O 98: -3.13 0.66 -0.74; Ga 47: -3.18 -1.17 -0.96; O 76: 2.15 -2.40 1.53; O 158: 0.52 -1.24 -3.42; O 93: -0.43 2.30 2.85; Ga 24: 0.55 -3.52 1.27; Zn 49: -0.72 3.54 1.22; O 109: -3.26 -1.95 0.69; O 104: 3.88 -0.07 -0.09; Ga 4: -1.19 -0.66 -3.65; O 103: -2.82 0.26 2.72; Ga 9: -0.73 4.16 -1.20", "about_this_form": ["Unlike most, this form came from a search of the whole cell, and its H lies within 3.5 Å of the site.", "Its H is bonded as at charge +1, and metals nearby trap the two further electrons. Except in Ga-rich films with no In, such forms nearly always lie over their site's form at +1 in HSE06, even with the Fermi level at the conduction edge.", "The film doesn't go back once this defect is undone, so its changes include a lasting rearrangement."], "atoms": [{"line": "O 1s of atom 124", "is": "a hydroxyl's O", "neighbours_(and_how_many_O_each_metal_has)": "Ga at 1.92 Å (4 O), Zn at 2.05 Å (3 O), Zn at 2.28 Å (5 O); H at 1.008 Å", "from_the_defect_Å": 1.01, "in_the_perfect_film": "Ga at 1.80 Å (4 O), Zn at 1.90 Å (4 O), Zn at 1.97 Å (5 O)", "moved_from_there_Å": 0.29, "initial-state_shift_in_r²SCAN_eV": 0.56, "of_which_the_change_from_the_perfect_film_eV": 1.94, "shift_with_the_hole_eV": {"r²SCAN": 0.85, "LAK": 0.94, "HSE06": 0.85}}, {"line": "Ga 2p of atom 9", "is": "a metal with a share of the trapped electrons", "neighbours": "O at 1.85, 1.88 and 1.90 Å; nearest metal Zn at 2.49 Å", "from_the_defect_Å": 4.39, "in_the_perfect_film": "O at 1.81, 1.82, 1.82 and 1.88 Å; nearest metal Zn at 2.77 Å", "moved_from_there_Å": 0.31, "s_electrons_gained_in_r²SCAN": 0.07, "initial-state_shift_in_r²SCAN_eV": 0.01, "of_which_the_change_from_the_perfect_film_eV": 0.44, "shift_with_the_hole_eV": {"r²SCAN": -0.47, "LAK": -0.48, "HSE06": -0.51}}], "other_atoms_within_4_Å": {"columns": "the atom (and its neighbours), its distance from the defect in Å, its initial-state shift in r²SCAN, and the change in that from the perfect film, in eV", "rows": ["O 161 (Ga2Zn) 1.56 0.15 0.40", "Ga 12 (4 O) 2.33 0.24 0.74", "Zn 56 (3 O, was 4 O) 2.42 1.00 1.59", "Ga 33 (5 O, was 4 O) 2.52 -0.20 0.12", "Ga 32 (4 O) 2.54 0.20 0.31", "O 136 (Ga2Zn) 2.54 -0.44 -0.03", "Zn 66 (5 O) 2.70 0.11 0.78", "O 72 (Ga2Zn) 2.78 0.10 0.32", "Zn 58 (4 O) 2.90 0.21 0.39", "O 155 (Ga2Zn2) 3.05 0.49 0.21", "O 131 (Ga2Zn) 3.07 -0.12 0.51", "O 154 (Ga3) 3.14 0.44 -0.04", "O 98 (Ga2Zn) 3.28 0.01 0.30", "Ga 47 (4 O) 3.52 0.19 0.12", "O 76 (Ga3) 3.57 0.86 0.17", "O 158 (Ga2Zn2, was GaZn2) 3.67 -0.54 0.29", "O 93 (Ga2Zn2) 3.68 0.84 -0.17", "Ga 24 (4 O) 3.78 0.10 -0.03", "Zn 49 (4 O) 3.82 0.98 0.56", "O 109 (Ga2Zn) 3.86 0.05 0.20", "O 104 (Ga2Zn) 3.88 -0.32 0.12", "Ga 4 (4 O) 3.89 0.35 0.27", "O 103 (Ga2Zn) 3.93 -0.03 0.12"]}, "initial-state_shifts_in_r²SCAN_of_the_cell's_95_O_other_than_a_hydroxyl's": {"mean_change_from_the_perfect_film_of_the_13_within_4_Å_eV": 0.18, "greatest_eV": {"here": 1.14, "at_the_same_sites_in_the_perfect_film": 1.2}, "number_over_+0.8_eV": {"here": 3, "at_the_same_sites_in_the_perfect_film": 4}}, "rough_addition_to_the_shifts_beside_the_defect_if_it_were_alone,_with_no_background_or_free_carriers,_as_a_point_charge_in_the_film's_calculated_static_permittivity_eV": -0.26, "mean_seconds_for_one_hole_on_16_vCPUs,_with_the_last_two_starting_from_r²SCAN's_orbitals": {"the start in PBEsol": 229, "r²SCAN": 282, "LAK": 264, "HSE06": 2185}, "run_times": ["r²SCAN ground state, with core levels and field gradients, in VASP, 2 runs (168 to 169 atoms): 380 to 568 s each on 16 vCPUs (AMD EPYC).", "single points with a core hole in r²SCAN, then LAK, then HSE06, in VASP, 2 runs (169 atoms): 2,449 to 3,474 s each on 16 vCPUs (AMD EPYC).", "LAK ground state, with core levels and field gradients, in VASP (169 atoms): 827 s on 16 vCPUs (AMD EPYC).", "HSE06 ground state, with core levels and field gradients, in VASP (169 atoms): 4,445 s on 16 vCPUs (AMD EPYC)."]}